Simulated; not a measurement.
{"fragment": "SiHOCH3", "formula": "SiCH4O", "face": "HfSi(210)", "about": "Part of a network of reactions for the thermal atomic layer deposition of HfSi on itself. The slab was cut from the crystal at rev-vdW-DF2's lattice (a = 6.878, b = 3.778, c = 5.234 Å), and is 6.0 Å thick, with its lowest 42% of atoms held and Si outermost. In rev-vdW-DF2 it had the lowest surface energy of 39 endings of 9 low-index faces that aren't polar, each in its smallest cell, at chemical potentials midway between those of the film's equilibria with its two neighbouring solids. In rev-vdW-DF2's tests of this slab with Cl, CO and an adatom, a finer k-mesh than the energies' moved an energy of adsorption by up to 0.004 eV (0.2%), a wider cell (where the site was the same) by 0.009 eV (0.5%), and more held layers by 0.07 eV (4.1%), where the percentages are of those energies' mean size.", "method": "Plane-wave PAW DFT. rev-vdW-DF2 made the structures and vibrations, from starts that learned potentials proposed, and r²SCAN+rVV10, optB88-vdW and RPBE are single points on those structures. optB88-vdW is close kin to rev-vdW-DF2, so their agreement shows little, and RPBE has no dispersion, so it binds large fragments too weakly. A star marks what is adsorbed. Each fragment is alone in its cell on a clean face, where a film that grows is crowded and rough. Energies are electronic, with no zero-point energy unless they say so. The slab is Hf24Si24, with its lowest 20 atoms held, in a cell of 1.07 nm² by 22.5 Å, with a dipole correction. Its k-mesh is 2×2 shifted for structures and 3×3 for energies, which are extrapolated from a Gaussian smearing of 0.2 eV. Each energy had a search for lower electronic states. rev-vdW-DF2's also tested for a magnet, and the other methods have spin only where it found one. Free molecules and solids were relaxed in rev-vdW-DF2 too, in cells and meshes of their own, and each method has one cutoff for them and the slab. Atoms count as bonded within 1.22 times the sum of their covalent radii plus 0.1 Å, and hollows of different stacking aren't told apart. Wavenumbers are with the slab held still, so by the reduced mass the stretch of a bond to one of its atoms is too low, by up to about half where that atom is much the lighter.", "search": "The learned potential PET-MAD relaxed 112 starts, which were made by docking it at random sites. It then tried 64 changes to the lowest. Another learned potential relaxed 144 more starts. DFT relaxed 5 of the proposed structures.", "known_errors": ["Against 9 binding energies of H, O and small molecules on Ru, Rh and Ir, derived from measurements, the mean absolute error was 0.33 eV (29% of the mean size) in rev-vdW-DF2, 0.49 (43%) in r²SCAN+rVV10, 0.33 (29%) in optB88-vdW and 0.29 (25%) in RPBE. In rev-vdW-DF2, all of them were too strong. RPBE's error is mostly that of NH₃ and two alkanes, which it binds too weakly or not at all. In rev-vdW-DF2, 7 differences between them of over 0.2 eV (0.61 on average) were 25% off, and 100% had the right sign. So rev-vdW-DF2 missed our pass mark (0.2 eV and 25%, with differences under 50% off and 85% right in sign). Trends between faces are barely tested. No measured case had a halogen, a precursor or a large ligand, or was on Mo or a compound.", "A random 75 early fragments were searched again, about three times as hard and from another seed. In rev-vdW-DF2 that found a state over 0.1 eV lower (3% of a mean formation energy) in 6 of them, by at most 0.8 eV. The larger ones among them had had about 50 to 65 starts on PET-MAD, where later ones have 112."], "first_starts_that_became_something_else_on_PET-MAD": {"CH3O* + H* + Si*": 2, "SiOCH3* + H*": 1}, "formation_energy_eV": {"reaction": "CH4(g) + H2O(g) + SiH4(g) → SiHOCH3* + 3 H2(g)", "rev-vdW-DF2": -0.7, "r²SCAN+rVV10": -0.61, "optB88-vdW": -0.73, "RPBE": 0.36, "range": "1.09 eV, 182% of their mean size (0.12 eV without RPBE)", "signs": "differ, but only by RPBE's"}, "in_rev-vdW-DF2": {"bonded": "O to 1 Hf; Si to 2 Hf and 1 Si", "bonds_to_the_slab_Å": {"O5–Hf(s)": [2.17], "Si6–Si(s)": [2.45], "Si6–Hf(s)": [2.63, 2.98]}, "own_bonds_Å": {"C1–H2": 1.1, "C1–H3": 1.1, "C1–H4": 1.1, "C1–O5": 1.44, "O5–Si6": 1.81, "Si6–H7": 1.51}, "bader_charge_e": -0.45, "bader_charges_e": {"C1": 0.45, "H2": 0.02, "H3": 0.02, "H4": 0.04, "O5": -1.34, "Si6": 0.98, "H7": -0.63}, "work_function_eV": {"clean": 4.4, "with_it": 4.0}, "d_band_centre_of_the_bonded_atoms_when_clean_eV": 1.42, "largest_move_of_a_slab_atom_Å": 0.17, "wavenumbers_cm-1": "72 112 141 157 197 243 268 348 420 493 763 993 1134 1153 1417 1434 1436 2039 2919 2993 3029", "poses_and_their_eV_above_it_on_the_structures_mesh": [["O to 1 Hf; Si to 2 Hf and 1 Si", 0.0], ["O to 1 Hf; Si to 2 Hf and 1 Si", 0.04], ["O to 1 Hf; Si to 2 Hf and 1 Si", 0.2]], "structure_Å": "C1 0.00 0.00 2.79; H2 0.46 0.15 3.78; H3 -0.71 0.81 2.57; H4 -0.52 -0.96 2.76; O5 1.04 -0.02 1.79; Si6 2.05 1.45 1.51; H7 2.81 1.45 2.81; Hf(s) 1.04 -0.71 -0.27; Hf(s) 1.69 2.58 -0.84; Si(s) 3.59 0.32 -0.02"}, "run_times": ["a search for a fragment's poses with the learned potential PET-MAD (55 atoms): 267 s on 16 vCPUs (AMD EPYC).", "relaxations with a learned potential, and not DFT (55 atoms): 32 s on one shared H100.", "rev-vdW-DF2 relaxation of a slab, 6 runs (48 to 55 atoms): 69 to 464 s each on 16 vCPUs (AMD EPYC, Intel Xeon).", "rev-vdW-DF2 single point on a slab, with a search for lower electronic states, 3 runs (48 to 55 atoms): 25 to 273 s each on 16 vCPUs (AMD EPYC, Intel Xeon).", "r²SCAN+rVV10 single point on a slab, with a search for lower electronic states, 2 runs (48 to 55 atoms): 90 to 189 s each on 16 vCPUs (AMD EPYC, Intel Xeon).", "optB88-vdW single point on a slab, with a search for lower electronic states, 2 runs (48 to 55 atoms): 42 to 50 s each on 16 vCPUs (AMD EPYC).", "RPBE single point on a slab, with a search for lower electronic states, 2 runs (48 to 55 atoms): 24 to 57 s each on 16 vCPUs (AMD EPYC, Intel Xeon).", "rev-vdW-DF2 force constants of an adsorbate by finite differences in the DFT code, 2 runs (55 atoms): 241 to 392 s each on 16 vCPUs (Intel Xeon)."]}